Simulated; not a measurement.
{"formula": "RbTl(SO4)2", "space_group": "R32", "property": "phonon spectrum", "method": {"name": "harmonic phonons by finite displacements in r²SCAN", "program": "Our DFT code for the forces and phonopy 4.13 for the interpolation, with our own scripts for the force constants and sums", "known_error": "In our tests of r²SCAN, 11 of 136 crystals with a measured structure had an imaginary mode, and in 7 crystals whose lowest mode was at 20i to 73i cm⁻¹, VASP's lay within 9 cm⁻¹ of it."}, "notes": ["The force constants are from frozen waves at 8 distinct wavevectors, on a superlattice that is at least 19 Å across.", "The LO–TO splitting is from Born charges and ε∞ found by perturbation theory in our DFT code with r²SCAN.", "The zone's boundary is listed only where a wave doubles the cell.", "The dispersion's lines are in the reciprocal axes of the conventional cell, and run from Γ up to the wave that doubles the primitive cell. A point with * is interpolated, which is least sure for the lowest branches, and can make a real mode imaginary. At ζ = 0 the longitudinal modes have their shift for that direction.", "A negative frequency is an imaginary one.", "Wavevectors q are in the reciprocal axes of the conventional cell.", "The vibrations are calculated without spin–orbit coupling, which can shift them with such heavy atoms.", "The remaining notes are on the crystal's structure and ground state.", "A real form can lie above another if it is made at high pressure or temperature. DFT can also misrank two forms, as r²SCAN puts rutile above anatase, and hcp Co above bcc.", "The gap in r²SCAN is typically 20 to 30% too narrow, by our tests."], "caution": "Some of these results are doubtful; see the notes after them.", "structure": {"cell": {"a": 4.903, "c": 25.857}, "sites": [["Rb", "3a", 0, 0, 0], ["Tl", "3b", 0, 0, 0.5], ["S", "6c", 0, 0, 0.2415], ["O", "6c", 0, 0, 0.2976], ["O", "18f", 0.0052, 0.7159, 0.2219]], "relaxed_in": "r²SCAN", "starting_structure": "a calculated one from the Materials Project"}, "values": {"has_imaginary_modes": true, "most_imaginary_frequency_cm-1": -57, "most_imaginary_at": "Γ", "highest_frequency_cm-1": 1262, "optical_frequencies_at_gamma_cm-1": [-57, -57, 69, 80, 80, 107, 107, 131, 131, 133, 170, 189, 189, 281, 295, 429, 429, 436, 436, 559, 568, 617, 617, 621, 621, 961, 961, 980, 989, 1019, 1019, 1196, 1262], "frequencies_at_zone_boundary_cm-1": {"q = (0, 0, 3/2)": [-51, -51, 34, 42, 42, 59, 59, 78, 109, 109, 131, 131, 147, 171, 190, 190, 281, 307, 430, 430, 435, 435, 568, 568, 618, 618, 620, 620, 961, 961, 989, 989, 1019, 1019, 1261, 1262], "q = (0, 1/2, 1)": [-6, 39, 48, 72, 74, 75, 78, 100, 107, 121, 139, 151, 158, 187, 197, 201, 243, 277, 429, 432, 436, 441, 561, 562, 618, 619, 628, 629, 970, 976, 983, 1029, 1037, 1134, 1209, 1213], "q = (1/2, 0, 1/2)": [22, 48, 55, 68, 70, 79, 87, 93, 116, 120, 140, 146, 161, 183, 197, 202, 242, 277, 430, 433, 434, 441, 562, 562, 618, 620, 626, 631, 972, 976, 983, 1028, 1039, 1139, 1207, 1211]}, "dispersion_cm-1": {"(ζ, 0, 0)": {"ζ = 0": [-57, -57, 0, 0, 0, 69, 80, 80, 107, 121, 131, 133, 144, 170, 189, 221, 281, 295, 429, 429, 436, 439, 559, 568, 617, 620, 621, 629, 961, 979, 980, 989, 1019, 1126, 1196, 1262], "ζ = 3/4": [-13, 11, 39, 47, 55, 76, 82, 90, 111, 127, 131, 138, 164, 167, 193, 198, 274, 279, 430, 431, 437, 439, 562, 565, 618, 620, 624, 628, 971, 980, 983, 1001, 1033, 1102, 1220, 1238], "ζ = 3/2": [-6, 39, 48, 72, 74, 75, 78, 100, 107, 121, 139, 151, 158, 187, 197, 201, 243, 277, 429, 432, 436, 441, 561, 562, 618, 619, 628, 629, 970, 976, 983, 1029, 1037, 1134, 1209, 1213]}, "(ζ, ζ, 0)": {"ζ = 0": [-57, -57, 0, 0, 0, 69, 80, 80, 107, 121, 131, 133, 144, 170, 189, 221, 281, 295, 429, 429, 436, 439, 559, 568, 617, 620, 621, 629, 961, 979, 980, 989, 1019, 1126, 1196, 1262], "ζ = 1/3*": [31, 42, 62, 64, 82, 83, 87, 89, 108, 140, 140, 142, 169, 178, 194, 196, 259, 259, 430, 433, 436, 438, 561, 561, 622, 623, 624, 628, 972, 973, 1016, 1018, 1030, 1142, 1207, 1207], "ζ = 1/2": [-6, 39, 48, 72, 74, 75, 78, 100, 107, 121, 139, 151, 158, 187, 197, 201, 243, 277, 429, 432, 436, 441, 561, 562, 618, 619, 628, 629, 970, 976, 983, 1029, 1037, 1134, 1209, 1213]}, "(0, 0, ζ)": {"ζ = 0": [-57, -57, 0, 0, 0, 80, 80, 87, 107, 107, 131, 131, 148, 170, 189, 189, 281, 307, 429, 429, 436, 436, 568, 568, 617, 617, 621, 621, 961, 961, 989, 989, 1019, 1019, 1262, 1262], "ζ = 1/8*": [-57, -57, 2, 3, 4, 78, 81, 87, 107, 108, 131, 131, 148, 170, 189, 190, 281, 307, 429, 429, 436, 436, 568, 568, 617, 617, 621, 621, 961, 961, 989, 989, 1019, 1019, 1262, 1262], "ζ = 3/4*": [-55, -52, 21, 21, 24, 66, 78, 82, 108, 109, 131, 131, 147, 171, 188, 191, 281, 307, 429, 430, 435, 436, 568, 569, 618, 618, 620, 621, 960, 961, 989, 989, 1018, 1020, 1261, 1262], "ζ = 3/2": [-51, -51, 34, 42, 42, 59, 59, 78, 109, 109, 131, 131, 147, 171, 190, 190, 281, 307, 430, 430, 435, 435, 568, 568, 618, 618, 620, 620, 961, 961, 989, 989, 1019, 1019, 1261, 1262]}}, "density_of_states": {"bin_width_cm-1": 100, "percent_of_modes": [21, 21, 7, 0, 11, 6, 11, 0, 0, 9, 6, 3, 5], "percent_imaginary": 1.2}, "mean_frequency_cm-1": null, "zero_point_energy_meV_per_atom": null, "vibrational_entropy_J_per_K_mol_atoms": null, "isochoric_heat_capacity_J_per_K_mol_atoms": null}, "ground_state": {"method": "r²SCAN", "program": "our DFT code", "energy_above_hull_meV_per_atom": 13, "magnetic_order": "none"}, "notes_on_the_results": {"notes": ["There are imaginary modes at 5 of the 8 wavevectors that were calculated. The lowest calculated mode is 57i cm⁻¹ at Γ. It has 79% of its kinetic energy on O. O moves furthest. So the crystal would distort at 0 K, unless zero-point motion prevents it. Heat can make such a structure stable, which harmonic phonons can't show.", "The optical frequencies at Γ are without the shift of the longitudinal modes, which takes none above the highest.", "The sums over the modes don't count as values, since they need every mode to be real. With every imaginary mode, which is 1.2% of all, taken as a real one of the same size, the sums over the zone give a mean frequency of 449 cm⁻¹, a zero-point energy of 83.4 meV per atom, and at 298 K an entropy of 24.0 and a heat capacity of 17.0 J/(K·mol of atoms). The lowest gap in the spectrum runs from 100 to 106 cm⁻¹.", "The remaining notes are on the crystal's structure and ground state.", "The crystal lies 13 meV per atom above another structure of this formula, one from OQMD in space group C2."]}, "run_times": {"this_property": ["Our DFT code, r²SCAN single point, 15 runs (12 atoms, 128 k-points): 12 to 27 s each on 4 vCPUs (AMD EPYC), summing to 5.0 min.", "Our DFT code, r²SCAN single point, 116 runs: from 7 s (24 atoms, 64 k-points) to 80 s (48 atoms, 32 k-points) on 16 vCPUs, summing to 61 min.", "Our DFT code, r²SCAN DFPT permittivity and Born charges with their ground state (12 atoms, 108 k-points, further k-points of its own for the field's response): 15 s on 16 vCPUs (AMD EPYC).", "phonopy, phonon spectrum and thermal properties from given force constants (12 atoms): 5 s on 4 vCPUs (AMD EPYC).", "phonopy, phonon density of states from given force constants (12 atoms): 3 s on 4 vCPUs (AMD EPYC).", "phonopy, phonon dispersion from given force constants (12 atoms): 2 s on 4 vCPUs (AMD EPYC).", "Together these used 17 vCPU-hours."]}}